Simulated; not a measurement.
{"what": "Modifying a surface, as before an etch: added S, on bare Ge(100), with buckled dimers (p(2×2))", "coverage": "2 S atoms in the cell, which is 1.6 per nm², or 1/4 for each (1×1) cell of the unreconstructed face", "series": "The coverage changes, through 1, 2, 4, 8, 12 and 16 in the cell.", "method": "Plane-wave PAW DFT in our DFT code, with a smooth cutoff centred on 570 eV, a Γ-centred 3×3 mesh, a dipole correction, and Gaussian smearing of 0.02 eV, extrapolated to zero. Slabs and gases were relaxed in r²SCAN+rVV10. RPBE, rev-vdW-DF2 and HSE06 are single points on the r²SCAN+rVV10 structures and lattice, and of those only rev-vdW-DF2 has dispersion. The cell keeps the untreated lattice, so a modified layer can be strained. Energies have no zero-point, thermal or spin–orbit terms, and none is a barrier. Each slab's energy had a search for lower electronic states, spin-polarised ones included (a lighter one in HSE06). Each gas is the lowest of a few shapes, in each functional's own lowest spin, which needn't be the measured ground state.", "starting_surface": "Ge₅₆H₁₆, over 128.0 Å². The slab was cut from the bulk crystal, with 7 atomic layers and an H-capped back. The lowest 2 layers and their H are held. The p(2×2) buckling stands in for the real face's closely related c(4×2).", "search": "Basin hopping with short anneals, on the learned potentials PET-MAD-XS and PET-MAD-S (1.6), which have no spin, tried 5,050 structures, with the added atoms on the surface, in its bonds and beneath it. The lowest structures on like materials and with other added elements were also tried here, first on a learned potential. The surface's own atoms could move, but none was added or lost. A structure didn't count if a molecule had come off, if two like added atoms had bonded, if one lay among the held atoms, or if it stood over 6 Å above the starting top. DFT calculated 16 of them and relaxed 10, with PET-MAD-S choosing the optimiser's steps. The lowest in this cell needn't be the real surface's form, nor one that it can reach.", "known_errors": "This kind's check against measurements passed for structures, and missed for energies and levels. In r²SCAN+rVV10, 25 bond lengths of adatoms on metals, Si and Ge were off by a mean 1.3% (0.03 Å), and the commonest site was right in all 30 layers, though for I on Ni(100) the lowest structure was a rebuilt one, and not the measured overlayer. It overbound H, O, Cl and I on metals by a mean 12% of the bond to the free atom (0.41 eV in 14 cases, against a mark of 8%), and by 28% in the four with a halogen. On those 14, rev-vdW-DF2 erred by 12% and RPBE by 5%. They take the lowest calculated coverage, which can be below the measured one. In r²SCAN+rVV10, eight changes of a work function, ionisation energy or electron affinity were off by a mean 38% (0.51 eV, against a mark of 25%), and 11 of 12 measured signs were right. The largest error was 87% (2.6 eV), for O on diamond, where the search found a rebuilt layer that the real surface needn't have. No binding energy was checked on a semiconductor. Against nine measured enthalpies of reactions among main-group gases, the bare electronic energies were off by a mean 2% (0.16 eV) in r²SCAN+rVV10, 8% in RPBE, 5% in rev-vdW-DF2 and 2% in HSE06. Against four of tungsten's fluorides, which also lack spin–orbit coupling, r²SCAN+rVV10 overbound by a mean 7% (0.9 eV). Removal energies haven't been checked against measurements, and aren't etch rates. They can jump by several eV between coverages, with how well the hole heals. Of about 1,600 whose remaining atoms another calculation also reached, a fifth were over 10% lower with the rest in its lowest known form. RPBE's removal energies can be far below the others'. In one test each on Si, TiN and HfO₂, relaxing the slabs in RPBE at its own volume raised them by 1, 5 and 19% (up to 0.65 eV), which closed under a fifth of that difference. A second search, twice as hard and from another seed, ended over 0.05 eV a cell above or below the first in 3 of 78 plain overlayers, and in 33 of 76 rebuilt layers. Those 33 differed by a median 3% of the mean reaction energy (0.04 eV), and four by over 10%. On the same structures and one k-point, VASP differed from our DFT code by a mean 0.7% in both 173 reaction energies (0.01 eV) and 100 removal energies (0.03 eV). Lower structures can still have been missed. A rebuilt layer's shift of levels depends on the structure that its search ended in, which all the methods share. In 76 such layers a second search moved it by a mean 22% (0.24 eV) in r²SCAN+rVV10, and by up to 2 eV, with a change of sign. It moved 78 plain overlayers' shifts by a mean 4%, and seven of those by 0.05 to 0.5 eV.", "lowest_structure_in_r²SCAN+rVV10": "Back bonds broken in the cell: 3. Added atoms that lie beneath a neighbour: 0. Atoms other than H, N, O, S and halogens that lie over 1.2 Å from the starting places that they best match: 1 Ge (up to 5.7 Å; 1 lifted by over 1.5 Å, and at most 2.7). New bonds among the surface's own atoms: 1 Ge–Ge.", "reaction_energies_eV (negative is downhill)": [{"reaction": "1/2 S₂(g) → S(surface)", "mean_from_the_starting_surface": {"r²SCAN+rVV10": -1.73, "RPBE": -1.46, "rev-vdW-DF2": -1.74, "HSE06": -1.61}, "methods_on_its_sign": "they agree", "mean_from_1_to_2_in_the_cell": {"r²SCAN+rVV10": -1.82, "RPBE": -1.82, "rev-vdW-DF2": -2.07, "HSE06": -1.74}}, {"reaction": "S(g) → S(surface)", "mean_from_the_starting_surface": {"r²SCAN+rVV10": -4.16, "RPBE": -3.8, "rev-vdW-DF2": -4.2, "HSE06": -3.94}, "methods_on_its_sign": "they agree"}, {"reaction": "H₂S(g) → S(surface) + H₂(g)", "mean_from_the_starting_surface": {"r²SCAN+rVV10": -0.92, "RPBE": -0.69, "rev-vdW-DF2": -0.97, "HSE06": -0.67}, "methods_on_its_sign": "they agree"}], "taking_off_an_atom": {"about": "The energy to take one atom of the surface into the gas, alone or with ligands from within 5 Å. PET-MAD-S ranked up to 12 unlike atoms that have enough within that reach, mostly with only their own and the nearest others, and DFT relaxed what the easiest of those left behind. That had no further search, so each value is an upper bound on its reaction's energy in this cell. A lone atom was taken from a modified site. Bonds and moves are net changes, since a like atom can drop into the hole. Only these products were tried.", "from_this_surface": [{"leaves_as": "Ge(g)", "its_unpaired_electrons_in_r²SCAN+rVV10": 2, "energy_eV": {"r²SCAN+rVV10": 4.56, "RPBE": 3.63, "rev-vdW-DF2": 4.21, "HSE06": 4.33}, "methods_on_the_sign": "they agree", "bonds_cut": {"Ge–Ge": 2, "Ge–S": 1}, "atoms_tried": 3, "largest_move_of_the_rest_Å": 0.62}, {"leaves_as": "GeS(g)", "its_unpaired_electrons_in_r²SCAN+rVV10": 0, "energy_eV": {"r²SCAN+rVV10": 1.93, "RPBE": 1.17, "rev-vdW-DF2": 1.66, "HSE06": 1.62}, "methods_on_the_sign": "they agree", "bonds_cut": {"Ge–Ge": 1, "Ge–S": 1}, "its_ligands": "It had 1 of its 1 ligand already.", "atoms_tried": 9, "largest_move_of_the_rest_Å": 0.42}], "from_the_starting_surface": [{"leaves_as": "Ge(g)", "its_unpaired_electrons_in_r²SCAN+rVV10": 2, "energy_eV": {"r²SCAN+rVV10": 5.17, "RPBE": 4.04, "rev-vdW-DF2": 4.58, "HSE06": 4.93}, "methods_on_the_sign": "they agree", "bonds_cut": {"Ge–Ge": 3}, "atoms_tried": 4, "largest_move_of_the_rest_Å": 0.74}]}, "the_modified_layer": {"about": "All in r²SCAN+rVV10, as means over each group. For the surface's own atoms, two numbers are the values before and after the modification. Bonds are judged by distance. A back bond joins two of the starting surface's atoms, other than H and terminal groups, and counts as broken once it's 25% longer or another atom has gone into it. ICOHP (more negative for a stronger covalent bond, and not a bond energy) and the bond order ICOBI come from our DFT code's own, still provisional projection, and compare only between bonds of the same elements. Bader's charges are left out where their basins are in doubt. Löwdin's depend on the projection, and show only trends.", "added_atoms": [{"atoms": "1 S, bonded to 3 Ge", "height_over_those_Å": 0.58, "Bader_charge_e": -0.8, "Löwdin_charge_e": -0.17, "S–Ge": {"length_Å": 2.445, "range_Å": [2.39, 2.55], "ICOHP_eV": -4.09, "ICOBI": 0.74}}, {"atoms": "1 S, bonded to 2 Ge", "height_over_those_Å": 0.82, "Bader_charge_e": -0.79, "Löwdin_charge_e": -0.19, "S–Ge": {"length_Å": 2.259, "range_Å": [2.19, 2.33], "ICOHP_eV": -6.06, "ICOBI": 1.13}}], "lowest_and_highest_added_atom_over_the_starting_top_Å": [-0.55, 1.54], "mean_distance_to_the_nearest_like_added_atom_Å": {"S": 5.93}, "the_surface's_atoms": [{"atoms": "4 Ge, bonded to 1 S of the added atoms", "rise_Å": 0.05, "Bader_charge_e": [0.0, 0.27], "change_of_Löwdin_charge_e": 0.1, "back_bonds_an_atom": {"before": 3.5, "kept": 2.8, "broken": 0.8}, "kept_back_bonds": {"to": "Ge", "length_Å": [2.497, 2.512], "ICOHP_eV": [-4.8, -4.74], "ICOBI": [0.863, 0.857]}}, {"atoms": "1 lifted Ge, bonded to 1 S of the added atoms", "rise_Å": 2.75, "Bader_charge_e": [0.03, 0.6], "change_of_Löwdin_charge_e": 0.06, "back_bonds_an_atom": {"before": 3.0, "kept": 0.0, "broken": 3.0, "new": {"Ge": 1.0}}}], "broken_back_bonds_in_the_cell": 3}, "levels_eV": {"about": "The edges are the highest filled and lowest empty levels on the mesh, from the vacuum over the top face. The whole slab's are often states of its untreated back, so the upper half's take only levels with a third or more of their weight above about the starting slab's middle, and can jump by 1 eV or more as a level crosses that share. They are a thin slab's, which may be surface states, and aren't the bulk's ionisation energy or electron affinity.", "edges": {"r²SCAN+rVV10": {"before": {"whole_slab": [-4.97, -4.65], "upper_half": [-4.97, -4.65]}, "after": {"whole_slab": [-5.16, -4.53], "upper_half": [-5.16, -4.53]}}, "HSE06": {"before": {"whole_slab": [-5.07, -4.41], "upper_half": [-5.07, -4.41]}, "after": {"whole_slab": [-5.27, -4.29], "upper_half": [-5.27, -4.29]}}}, "rise_of_the_vacuum_level_over_the_held_atoms'_potential": {"r²SCAN+rVV10": 0.09, "RPBE": 0.1, "rev-vdW-DF2": 0.09, "HSE06": 0.11}}, "other_structures": {"others_that_r²SCAN+rVV10_relaxed_to_within_0.01_to_0.2_eV_a_cell": 2, "some_with_other_sites_or_bonds (which needn't be the next lowest)": [{"r²SCAN+rVV10_energy_above_this_one_eV_a_cell": 0.22, "added_atoms": "2 S bonded to 2 Ge. Broken bonds of the surface's own: 0."}]}, "structure": {"about": "Relaxed in r²SCAN+rVV10, in Cartesian Å, and without its 48 deepest atoms.", "cell": [[11.313, 0.0, 0.0], [0.0, 11.313, 0.0], [0.0, 0.0, 29.0]], "added": ["S 10.72 10.84 13.22", "S 5.24 0.41 11.13"], "others": ["Ge 9.16 9.35 13.60", "Ge 2.46 8.96 11.72", "Ge 8.00 3.19 11.67", "Ge 3.48 2.17 11.67", "Ge 9.07 8.09 11.33", "Ge 0.55 10.64 11.20", "Ge 6.34 4.92 10.86", "Ge 10.75 6.29 10.85", "Ge 1.56 1.37 10.17", "Ge 7.16 7.10 10.11", "Ge 9.73 4.18 10.07", "Ge 4.21 4.04 10.06", "Ge 1.53 7.28 10.04", "Ge 4.06 9.96 10.00", "Ge 7.01 1.54 9.99", "Ge 10.01 9.80 9.85", "Ge 0.04 2.79 8.77", "Ge 5.65 8.53 8.73", "Ge 2.84 5.63 8.72", "Ge 8.47 11.31 8.68", "Ge 8.49 5.69 8.50", "Ge 2.78 0.04 8.49", "Ge 5.64 2.82 8.45", "Ge 0.04 8.43 8.39"]}, "beyond_DFT": {"method": "The RPA is exact exchange and the random-phase approximation's correlation on PBEsol's orbitals, in our DFT code, as single points without spin on the r²SCAN+rVV10 structures, and rSE adds renormalised single excitations. The slabs have one shifted k-point, or 2×2 where that needed a large correction, and 10 Å or more of vacuum, and the response a cutoff of 200 eV, with our DFT code's own corrections for the mesh and that cutoff. A 2×2 mesh moved three such energies by at most 2%, and six with large corrections by 1 to 22% (about 0.02 eV at most). 400 eV moved three on Si(100) by about 1%. These values haven't been checked against measurements.", "k_mesh": "2×2", "reaction": "H₂S(g) → S(surface) + H₂(g)", "mean_from_the_starting_surface_eV": {"RPA": -0.84, "RPA+rSE": -0.96}}, "run_times": ["r²SCAN+rVV10 relaxation of the starting surface in our DFT code, with other functionals' single points (72 atoms): 644 s on 16 vCPUs (AMD EPYC).", "r²SCAN+rVV10 relaxations of a gas in our DFT code, with other functionals' single points, 6 runs (1 to 3 atoms): 29 to 671 s each on 8 vCPUs (AMD EPYC, Intel Xeon).", "relaxations with the treatment undone, on the learned potential PET-MAD-S (1.6): 34 s on 16 vCPUs (AMD EPYC 9755).", "r²SCAN+rVV10 relaxations of the surfaces that products leave behind, in our DFT code, with other functionals' single points, 2 runs (71 to 73 atoms): 2,861 to 3,481 s each on 16 vCPUs (AMD EPYC).", "HSE06 single points in our DFT code, from r²SCAN+rVV10's states (71 atoms): 132 s on one H200.", "basin hopping on the learned potentials PET-MAD-XS and PET-MAD-S (1.6), 2 runs (74 atoms): 885 to 1,186 s each on 16 vCPUs (AMD EPYC).", "r²SCAN+rVV10 relaxations of a coverage's candidates in our DFT code, with other functionals' single points (74 atoms): 3,978 s on 16 vCPUs (Intel Xeon).", "relaxations with a learned potential, and not DFT, 2 runs (74 atoms): 1 s each on one shared H100.", "HSE06 single points in our DFT code, from r²SCAN+rVV10's states (74 atoms): 8,649 s on 32 vCPUs (Intel Xeon).", "the RPA on PBEsol's orbitals, in our DFT code, 5 runs (2 to 74 atoms): 11 to 295 s each on one H100.", "the RPA on PBEsol's orbitals, in our DFT code (72 atoms): 50 s on one H200."]}